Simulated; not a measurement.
{"formula": "V3Ni2Ir3", "space_group": "Immm", "property": "magnetocrystalline anisotropy and orbital moments", "method": {"name": "r²SCAN with spin–orbit coupling, in the projected form, by second variation, summed by tetrahedra", "program": "dft", "known_error": "On 20 ferromagnetic metals in our tests, given their measured structures and orders, it had the measured easy direction for 16 and the anisotropy constant within a factor of two for 10, but another order can reverse its sign. r²SCAN has no unique form for spins that can tilt. On 60 random magnets with small cells, in the DFT code but with smearing, older PAW data and coarser k-meshes, the spin–orbit part in its multicollinear form, which we trust less, differed from the projected form's by a median of 21%, and had the other sign for 6. In the projected form, second variation came within 10% of self-consistent runs for 56 of the 58 of those that had both."}, "notes": ["With so heavy an element, second variation can be a third off a self-consistent result.", "The anisotropy is for 0 K, and includes the dipolar energy. We haven't tested the orbital moments against measurements.", "The remaining notes are on the crystal's structure and ground state.", "r²SCAN can give a metal moments that are too large, or that the real one lacks, and can choose the wrong order."], "caution": "The crystal's structure or ground state is in some doubt; see the notes after the results.", "values": {"anisotropy_constant_MJ_per_m3": 0.011, "anisotropy_energy_meV_per_magnetic_atom": 0.0024, "hard_axis": "c", "direction_is_clear_of_the_k_point_error": false, "orbital_moments_μB": {"spins along b": {"V1": 0.038, "V2": -0.003, "Ni": 0.0, "Ir1": 0.009, "Ir2": 0.027}, "spins along a": {"V1": 0.05, "V2": 0.021, "Ni": 0.004, "Ir1": -0.002, "Ir2": 0.011}}}, "structure": {"cell": {"a": 3.589, "b": 3.763, "c": 15.271}, "sites": [["V", "2a", 0, 0, 0], ["V", "4j", 0.5, 0, 0.3667], ["Ni", "4i", 0, 0, 0.2514], ["Ir", "2c", 0.5, 0.5, 0], ["Ir", "4j", 0.5, 0, 0.1289]], "relaxed_in": "r²SCAN", "starting_structure": "a calculated one from the Alexandria database"}, "ground_state": {"method": "r²SCAN", "program": "dft", "energy_above_hull_meV_per_atom": 70, "magnetic_order": "antiferromagnetic", "kind_of_order_is_decided_in_this_method": false}, "notes_on_the_results": {"notes": ["In the calculated order, spins are parallel out to 4.07 Å, and opposed in all of the V2–V2 pairs at 4.41 Å and in none of the V1–V2 pairs at 4.53 Å. An element's sites are numbered as they come in the structure. The real crystal's pattern can be another.", "Spin–orbit coupling is added to the collinear state by second variation. In r²SCAN the spin moments within atomic spheres are V1 ±0.95, V2 ±0.58, Ni ±0.03 μB.", "The easiest direction comes out as b. Spins along a cost 0.002 meV per magnetic atom more, and along c, the hardest, 0.814. The barrier between the first two is K = 0.011 MJ/m³, to within about 0.232 from the k-points and how they are summed. K is too near its error, so which direction is easier isn't settled.", "In meV per magnetic atom, the energy along a less that along b is made of −0.100 from spin–orbit coupling in second variation with smearing, +0.100 from removing the smearing and +0.002 from the dipolar fields between the atoms (without a sample's shape). Half the change in each element's spin–orbit energy is V +0.006, Ni −0.070, Ir −0.114. That splits what two elements cause together equally between them, and would add up to the first part if second order were exact. Here the shares add up to −0.178, which is far from it, so they are at best a rough guide to which element causes the anisotropy.", "Orbital moments are means over a site's atoms, projected on orthogonalised (Löwdin) atomic orbitals, in second variation, and positive where parallel to the atom's spin.", "The dipolar part is summed over the spin density of the run without spin–orbit coupling. It leaves out each atom's field on itself, taking an atom to be all the points that lie nearest to it. With touching spheres as the atoms, it would be +0.003 meV per magnetic atom, in place of +0.002.", "In its projected form, r²SCAN sees the spin density only along the direction that is being tested, so a tilt of the spins away from that direction has no exchange field.", "The finest k-mesh has 5,832 points. The directions' energies are summed on it by tetrahedra, which have no smearing but converge more slowly with the k-mesh. The density, the spin and orbital moments and the elements' shares have a Gaussian smearing of 0.1 eV. The PAW data and the cutoff, of 627 eV, are the defaults of the DFT code.", "The remaining notes are on the crystal's structure and ground state.", "The magnetic order is undecided, since the lowest states are too close to rank with confidence."]}, "run_times": {"this_property": ["r²SCAN single point (16 atoms, 216 k-points, spin-polarised): 33 s on 8 vCPUs (Intel Xeon).", "NumPy and SciPy, dipolar sum over the spin density: 5 s on 8 vCPUs (Intel Xeon).", "r²SCAN single point with force-theorem magnetic anisotropy, continued from the converged state, 2 runs (16 atoms, 216 k-points, spin-polarised): 7.9 min (1,728-point k-mesh for the non-self-consistent bands) and 20 min (5,832-point k-mesh for the non-self-consistent bands) on 8 vCPUs (Intel Xeon).", "Together these used 3.9 vCPU-hours."]}}